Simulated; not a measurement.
{"formula": "NaTlPuBr6", "space_group": "P-31c", "property": "magnetic ordering temperature, exchange couplings and magnons", "method": {"name": "r²SCAN+U (U = 1 eV on Pu) fit to collinear orders' energies, with a classical Monte Carlo", "program": "The DFT code and UppASD 6.0.2", "known_error": "Our tests had too few crystals with such spins to give its error."}, "notes": ["These values belong to the calculated collinear order, which may well not be the real one, and another order would have others.", "The couplings are from the energies of collinear orders, with the relaxed crystal held. 9 runs were made, in cells of up to 36 atoms. The k-meshes have 15 to 32 points.", "The Curie–Weiss temperature is much rougher than an ordering temperature, and can have the wrong sign where couplings compete.", "With the same couplings, quantum spins S would have mean-field and Curie–Weiss temperatures (S + 1)/S times as large as these classical ones.", "With a U the couplings and magnons may still be too strong. Classical spins order too low, which can hide that in the temperature.", "The remaining notes are on the crystal's structure and ground state.", "r²SCAN+U can choose the wrong magnetic order, or give one to a crystal that really has none."], "caution": "Some of these results are doubtful; see the notes after them.", "structure": {"cell": {"a": 7.378, "c": 14.237}, "sites": [["Na", "2c", "1/3", "2/3", 0.25], ["Tl", "2b", 0, 0, 0], ["Pu", "2d", "2/3", "1/3", 0.25], ["Br", "12i", 0.0207, 0.3761, 0.6343]], "relaxed_in": "r²SCAN+U (U = 1 eV on Pu)", "starting_structure": "a calculated one from the Alexandria database"}, "values": {"curie_temperature_K": null}, "ground_state": {"method": "r²SCAN+U", "program": "dft", "energy_above_hull_meV_per_atom": 21, "magnetic_order": "ferromagnetic", "kind_of_order_is_decided_in_this_method": false}, "notes_on_the_results": {"notes": ["The fit is too poor for any of the figures below to be given as a value. Such a misfit comes from couplings of more than two spins, from orbitals that are filled differently in different orders, or from longer couplings than could be fitted.", "They are fitted to E = −Σ J e·e over pairs of unit vectors, so a positive J favours parallel spins. There are 2 couplings, out to 8.3 Å, which take in those of longer bonds. Of the couplings, 1 is too small to tell from none, and taken as none. The fit misses the energies by 0.15 meV per spin, where those energies span 0.49 meV per spin. The spins are Pu 4.0 μB, by the orders' net moments. Spin–orbit coupling is left out, and the functional describes the f moments of Pu badly, so what follows may be far from the truth.", "The chief couplings in meV, each with the first atom's number of such neighbours: Pu–Pu +0.07 (6 at 8.30 Å).", "All of one atom's couplings add up to: Pu +0.42 meV.", "In the model this order is stable against every small turn, so no spiral, canting or other order lies lower.", "In a classical Monte Carlo (UppASD) it orders at 1.2 K, against 1.6 K in mean field. The order's stiffness depends on distant couplings, which stand in for all longer ones, so the Monte Carlo's figure is rough. The Curie–Weiss temperature is +1.6 K for these classical spins.", "Magnons, by UppASD's linear spin-wave theory without anisotropy: their band is 0.42 meV wide, and the stiffness D of ħω = Dq² is 1.7 meV Å², the geometric mean of three principal values that run from 0.94 to 5.3. That is an exchange stiffness A of 0.01 pJ/m. But the long waves depend too much on distant couplings for that to be given as a value.", "The remaining notes are on the crystal's structure and ground state.", "The ground state's moments on plutonium are the spins alone, without the orbital moments that spin–orbit coupling brings. The real moments on plutonium, and their order, may be quite different, or they may vanish.", "The magnetic order is undecided, since the lowest states are too close to rank with confidence. The spins lie 7.4 Å or more apart and hardly couple, so they would be paramagnetic at all but the lowest temperatures.", "The gap depends on the order: in r²SCAN+U and on the same k-points, another state, with opposed spins and no net moment, has a gap that is 0.07 eV wider."]}, "run_times": {"this_property": ["r²SCAN+U single point, 2 runs (18 atoms, 32 k-points, spin-polarised): 59 to 71 s each on 4 vCPUs (AMD EPYC).", "r²SCAN+U single point, 7 runs (36 atoms, spin-polarised): from 38 s (15 k-points) to 2.9 min (16 k-points) on 16 vCPUs, summing to 8.8 min.", "UppASD, classical Heisenberg Monte Carlo temperature scan with the model's ground state and spin waves (2 spins and 6 couplings per cell, supercells of some thousands of spins): 21 s on 16 vCPUs (AMD EPYC).", "Together these used 2.6 vCPU-hours."]}}